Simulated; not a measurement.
{"formula": "V5W2Cr", "space_group": "I4/mmm", "property": "relaxed structure and formation energy", "method": {"name": "r²SCAN", "program": "dft", "known_error": "On magnetic metals in our tests, it missed measured formation enthalpies by 0.08 eV per atom and volumes by 2% on average. Its competing phases and elements may have used any of our builds. Put on one zero, their energies agreed within 0.13 meV per atom in nine of ten, but about one magnetic run in fifty ended in another state."}, "notes": ["A learned potential took the relaxation's first steps, and DFT finished it. No distortion of lower symmetry was looked for, except any that an order of spins or orbitals brings, so the crystal may be unstable against one.", "The values with spin–orbit coupling rest on a further run, with no atom moved and the spins started along c. All the others leave it out.", "The hull is built from a list of measured and predicted phases of these elements, in the same method. Most of those were relaxed by a learned potential and then loosely by DFT, which in a few left the potential's cell as it was.", "In our tests the cohesive energies of 22 transition metals missed by 0.4 eV per atom on average, and a compound carries its elements' errors in proportion.", "The states at the Fermi level are averaged over about 0.1 eV.", "A label such as V1 counts that element's sites, in the structure's order.", "The formation energy is relative to bcc V, bcc W and antiferromagnetic bcc Cr.", "Our list of phases has no other structure of this formula, so none was compared.", "r²SCAN puts the magnetic metals Cr, Fe and Co too low in energy beside many of their compounds, so one that has been made can seem unstable, most of all where that element is among its competing phases. In our tests, the formation energies of CoSb, Co₂P, Zr₂Co, HfCo₂, FeGe, FeSi and Cr₃Si lay about 0.1 to 0.2 eV per atom above measured ones, but those of Pt's alloys with Cr or Fe (CrPt₃, FePt, FePt₃ and Fe₃Pt) lay about as far below.", "r²SCAN can give a metal moments that are too large, or that the real one lacks, and can choose the wrong order."], "caution": "Some of these results are doubtful; see the notes after them.", "values": {"formation_energy_eV_per_atom": -0.002, "energy_above_hull_meV_per_atom": 44, "cohesive_energy_eV_per_atom": 5.35, "band_gap_eV": 0.0, "states_at_fermi_level_per_eV_per_atom": 1.07, "unenhanced_sommerfeld_coefficient_mJ_per_K2_per_mol_of_atoms": 2.52, "density_g_per_cm3": 10.19, "volume_Å3_per_atom": 13.74, "magnetic_order": "antiferromagnetic", "kind_of_order_is_decided_in_this_method": false, "net_moment_μB_per_formula_unit": 0.0, "formation_energy_with_spin_orbit_eV_per_atom": 0.004, "band_gap_with_spin_orbit_eV": 0.0, "states_at_fermi_level_with_spin_orbit_per_eV_per_atom": 1.08, "dimensions_of_bonding": 3, "is_polar": false, "nearest_neighbours_Å": {"V–Cr": 2.61, "V–V": 2.61, "V–W": 2.61}, "neighbours": {"V1": "8 V at 2.61 Å, 4 W at 3.01 Å and 2 Cr at 3.02 Å", "V2": "8 V (2 at 2.61, 4 at 3.01 and 2 at 3.02 Å), 4 W at 2.61 Å and 2 Cr at 2.61 Å", "W": "10 V (8 at 2.61 and 2 at 3.01 Å), 2 Cr at 3.01 Å and 2 W at 3.02 Å", "Cr": "10 V (8 at 2.61 and 2 at 3.02 Å) and 4 W at 3.01 Å"}, "lowest_mixture_of_other_formulas": [{"formula": "V2W", "space_group": "P-3m1", "share_of_atoms": 0.696, "formation_energy_eV_per_atom": -0.06, "structure_is_from": "Alexandria"}, {"formula": "V9W", "space_group": "P2_1/m", "share_of_atoms": 0.179, "formation_energy_eV_per_atom": -0.027, "structure_is_by_analogy": true}, {"formula": "Cr", "share_of_atoms": 0.125}], "energy_above_that_mixture_meV_per_atom": 44}, "structure": {"cell": {"a": 6.03, "c": 6.046}, "sites": [["V", "2a", 0, 0, 0], ["V", "8f", 0.25, 0.25, 0.25], ["W", "4c", 0, 0.5, 0], ["Cr", "2b", 0, 0, 0.5]], "relaxed_in": "r²SCAN", "before_relaxation": {"source": "a calculated one from the Alexandria database", "space_group": "I4/mmm", "cell": {"a": 6.054, "c": 6.084}, "sites": [["V", "2a", 0, 0, 0], ["V", "8f", 0.25, 0.25, 0.25], ["W", "4c", 0, 0.5, 0], ["Cr", "2b", 0, 0, 0.5]]}}, "notes_on_the_results": {"notes": ["The magnetic order is undecided, since the lowest states are too close to rank with confidence."]}, "run_times": {"relaxation_and_ground_state": ["The learned potential PET-OMat, first guess at the structure, which DFT may not use (8 atoms): 9 s on 4 vCPUs (AMD EPYC).", "r²SCAN single point, 26 runs: from 9 s (8 atoms, 256 k-points, light settings) to 87 s (16 atoms, 128 k-points, spin-polarised, light settings) on 4 vCPUs (Intel Xeon), summing to 13 min.", "r²SCAN single point (16 atoms, 384 k-points, spin-polarised): 13 s on 16 vCPUs (AMD EPYC).", "r²SCAN relaxation, 5 runs (spin-polarised): from 9 s (8 atoms, 7×7×7 k-mesh, 7 steps) to 67 s (16 atoms, 384 k-points, 5 steps) on 16 vCPUs, summing to 2.0 min.", "r²SCAN single point (8 atoms, 256 k-points, spin-polarised, light settings): 36 s on 4 vCPUs (Intel Xeon).", "r²SCAN single point with band energies (16 atoms, 384 k-points, bands at 113 k-points, spin-polarised): 70 s on 16 vCPUs (Intel Xeon).", "r²SCAN single point with density of states (16 atoms, 5×5×5 k-mesh, 10×10×10 k-mesh for the density of states, spin-polarised): 26 s on 16 vCPUs (Intel Xeon).", "r²SCAN+SOC single point with density of states (16 atoms, 5×5×5 k-mesh, 10×10×10 k-mesh for the density of states): 1.7 min on 16 vCPUs (Intel Xeon).", "Together these used 2.4 vCPU-hours."]}}